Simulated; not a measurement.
{"formula": "Cs3NaW2O8", "space_group": "P-3m1", "property": "band gap under pressure", "method": {"name": "r²SCAN, from cells of slightly less and more volume with the shape and atoms relaxed, at 0 K", "program": "dft", "known_error": "In our tests of r²SCAN on nine mostly stiff crystals without moments, the gap's dE/d ln V was on average 1.0 eV from the measured one and its dE/dP 7 meV per GPa, though a soft crystal's error per GPa can be many times that."}, "notes": ["The slopes leave out spin–orbit coupling, which can change them.", "The remaining notes are on the crystal's structure and ground state.", "In a wide-gap oxide of Ti, V, Nb, Ta, Mo or W, the gap in r²SCAN is typically 0 to 15% below the measured edge of absorption, by our tests."], "caution": "Some of these results are doubtful; see the notes after them.", "structure": {"cell": {"a": 6.361, "c": 8.253}, "sites": [["Cs", "1a", 0, 0, 0], ["Cs", "2d", "1/3", "2/3", 0.3302], ["Na", "1b", 0, 0, 0.5], ["W", "2d", "1/3", "2/3", 0.7648], ["O", "2d", "1/3", "2/3", 0.9791], ["O", "6i", 0.1812, 0.8188, 0.6892]], "relaxed_in": "r²SCAN", "starting_structure": "a calculated one from the Alexandria database"}, "values": {"gap_slope_with_pressure_meV_per_GPa": null, "gap_slope_with_log_volume_eV": null, "least_direct_gap_slope_with_log_volume_eV": null, "hydrostatic_bulk_modulus_GPa": 26.7}, "ground_state": {"method": "r²SCAN", "program": "dft", "energy_above_hull_meV_per_atom": 7, "band_gap_eV": 5.71, "band_gap_with_spin_orbit_eV": 5.7, "magnetic_order": "none"}, "notes_on_the_results": {"notes": ["With 2% less and more volume (steps of 0.02 in ln V), and the shape and atoms relaxed, the pressure changes by +0.56 and −0.51 GPa, which is a bulk modulus of 26.7 GPa. Each 1% of volume changes a by 0.36% and c by 0.29%.", "The r²SCAN gap changes by +23 meV when squeezed and by −71 meV when stretched. Those make no single slope. The squeezed side alone gives a dE/d ln V of −1.16 eV and the stretched side −3.57, and neither counts as a result.", "The least direct gap changes by −1 meV when squeezed and by −68 meV when stretched. Those make no single slope. The squeezed side alone gives a dE/d ln V of 0.05 eV and the stretched side −3.41, and neither counts as a result."]}, "run_times": {"this_property": ["r²SCAN relaxation in a fixed cell, 5 runs (14 atoms, 144 k-points): from 10 s to 17 s (both of those: 4 steps) on 16 vCPUs (Intel Xeon), summing to 72 s.", "r²SCAN single point with band energies, 3 runs (14 atoms, 36 k-points, bands at 36 k-points): 13 to 14 s each on 4 vCPUs (Intel Xeon), summing to 41 s.", "Together these used 22 vCPU-minutes."]}}